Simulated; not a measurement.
{"formula": "Cs2CdSn3Se8", "space_group": "P2_12_12_1", "property": "doping limits", "method": {"name": "r²SCAN+rVV10 supercells of the charged native defects, at one k-point, corrected for their size, and set against HSE06's band edges", "program": "VASP 6.6.1, with our DFT code for the band edges and the permittivity, and pydefect 0.10.1 for the correction", "known_error": "Where two crystals' limits differed by 0.75 eV or more, the one with the lower value had reached the higher measured carrier density in 26 of 26 p-type pairs, mostly against three oxides, and 36 of 47 n-type ones, and in wide gaps the limits can be too hopeful by 0.7 eV or more."}, "notes": ["A limit is the Fermi level at which the first of these native defects costs nothing, and says nothing of whether a dopant dissolves or is shallow.", "The remaining notes are on the crystal's structure and ground state.", "The gap in r²SCAN+rVV10 is typically 20 to 30% too narrow, by our tests."], "values": {"host_band_gap_eV": 2.02, "p_type_limit_above_valence_band_eV": 0.63, "n_type_limit_below_conduction_band_eV": -0.18, "growth_for_these_limits": "the best for each doping"}, "structure": {"cell": {"a": 7.962, "b": 12.67, "c": 18.559}, "sites": [["Cs", "4a", 0.2442, 0.1844, 0.1565], ["Cs", "4a", 0.249, 0.8787, 0.0499], ["Cd", "4a", 0.0169, 0.9978, 0.3461], ["Sn", "4a", 0.0077, 0.479, 0.6535], ["Sn", "4a", 0.2341, 0.4258, 0.9847], ["Sn", "4a", 0.2393, 0.4433, 0.3231], ["Se", "4a", 0.0088, 0.1163, 0.9499], ["Se", "4a", 0.0151, 0.107, 0.7376], ["Se", "4a", 0.0253, 0.8751, 0.2298], ["Se", "4a", 0.0337, 0.8682, 0.4587], ["Se", "4a", 0.2358, 0.6323, 0.1588], ["Se", "4a", 0.2352, 0.6239, 0.9542], ["Se", "4a", 0.2411, 0.8596, 0.8506], ["Se", "4a", 0.2411, 0.6418, 0.3546]], "relaxed_in": "r²SCAN+rVV10", "starting_structure": "a measured one from the Crystallography Open Database"}, "ground_state": {"method": "r²SCAN+rVV10", "program": "our DFT code", "energy_above_hull_meV_per_atom": 0, "magnetic_order": "none"}, "notes_on_the_results": {"notes": ["The limits are from vacancies of Cs, Cd, Sn and Se; interstitial Cs, Cd, Sn and Se; the antisites Se on Cs, Se on Cd, Se on Sn, Cs on Se, Cd on Se, Cd on Cs, Sn on Cs, Sn on Cd, Cs on Cd, Cd on Sn and Sn on Se. Of the sites of Se, only three were calculated. Net charges are in brackets, with any spin. With its electrons paired, each is taken at its usual charges, or, if it has none, at growing charges of both signs, up to one that is too great for it, and beyond 4 only as far as its ions' full charges lead. Unpaired electrons are tried where one of those states has a level for them. A listed state needn't be the defect's stable one anywhere in the gap, and at a high charge may include carriers that the host traps beside it. The supercell has 112 atoms, and its images lie 15.0 Å apart. There, at one mean-value k-point, away from Γ, VASP relaxed 136 defect structures with PBEsol, and then, with r²SCAN+rVV10, each defect's best at each charge that it held. A relaxation stops, often at its first step in the second functional, once it is predicted to gain under 4 meV more in the first or 8 meV in the second, and that gain is counted. One that runs out of steps may have up to 50 meV left. The size correction (after Kumagai and Oba) uses a static permittivity taken as 7.8 to 11.7 by axis. In our DFT code's perturbation theory with r²SCAN a polar vibration is too near zero in frequency to fix the permittivity, and that vibration is taken as real and very soft.", "Aligned by the mean electrostatic potential, HSE06's valence-band top lies 0.27 eV below r²SCAN+rVV10's, and its conduction-band bottom 0.23 eV above r²SCAN+rVV10's, whose gap is 1.52 eV with the supercell's settings. These values leave out spin–orbit coupling, which narrows the ground state's gap by 0.08 eV. The chemical potentials are bounded by the crystal's competing phases, calculated in our DFT code with r²SCAN+rVV10 at 0 K. Any lower form of its own formula is ignored.", "p-type limit: 0.63 eV, counted from the valence-band top into the gap. With the Fermi level there, Sn on Cd (2+) costs nothing. This is in the growth that favours p-type doping most, with chemical potentials, counted from the elements at 0 K, of −2.63 eV for Cs, −1.44 eV for Cd, −1.43 eV for Sn and −0.01 eV for Se, in equilibrium with solid CdSe from the Materials Project, solid CsSe₄ from the Materials Project and solid CsSnSe₃ from the Materials Project.", "In that growth, with the Fermi level at the valence-band top, the formation energies, in the order in which the donors would pin it, are −1.26 eV for Sn on Cd (2+), −0.65 eV for interstitial Cd (2+), −0.37 eV for Se on Sn (2+), −0.01 eV for interstitial Sn (2+), 0.00 eV for interstitial Sn (3+, spin 1/2), 0.00 eV for interstitial Sn (4+), 0.00 eV for Sn on Cd (+, spin 1/2), 0.11 eV for Se on Cd (2+), 0.08 eV for interstitial Cs (+), 0.59 eV for Cs on Se (3+), 0.24 eV for Se on Sn (+, spin 1/2), 0.61 eV for the Se vacancy (2+), 1.08 eV for Se on Cs (3+), 0.39 eV for Se on Cd (+, spin 1/2), 0.90 eV for Cs on Se (2+, spin 1/2), 1.04 eV for Cd on Se (2+), 0.64 eV for Cd on Cs (+), 0.67 eV for Sn on Cs (+), 0.89 eV for the Se vacancy (+, spin 1/2), 0.92 eV for Se on Cs (+), 0.96 eV for Cs on Se (+), 1.10 eV for interstitial Cd (+, spin 1/2), 1.25 eV for interstitial Sn (+, spin 1/2) and 2.30 eV for Cd on Se (+, spin 1/2). Where a defect costs more at a greater charge, by these energies it never takes that charge with the Fermi level in the gap. Sn on Cd (2+) has 4 Se at 2.55 Å, where Cd had 4 Se at 2.65 Å.", "n-type limit: −0.18 eV, counted from the conduction-band bottom into the gap, and so inside the band. Only with the Fermi level there would Cd on Sn (2−) cost nothing. By HSE06's edges that is too near the edge to tell whether n-type doping is hindered. This is in the growth that favours n-type doping most, with chemical potentials, counted from the elements at 0 K, of −2.51 eV for Cs, −1.32 eV for Cd, −0.60 eV for Sn and −0.37 eV for Se, in equilibrium with solid SnSe₂ from the Materials Project, solid Cs₂Sn₂Se₅ (structure by analogy) and solid CsSnSe₂ from Alexandria. The limit depends on how stable solid CsSnSe₂ really is, for which only a predicted structure was used.", "In that growth, with the Fermi level at the conduction-band bottom, the formation energies, in the order in which the acceptors would pin it, are 0.36 eV for Cd on Sn (2−), 0.40 eV for the Cd vacancy (2−), 0.22 eV for the Cs vacancy (−), 0.89 eV for the Se vacancy (2−), 2.54 eV for the Sn vacancy (4−), 1.95 eV for Se on Cs (3−), 1.38 eV for Sn on Se (2−), 2.92 eV for Cd on Se (4−), 2.31 eV for the Sn vacancy (3−, spin 1/2), 0.90 eV for the Se vacancy (−, spin 1/2), 0.92 eV for the Cd vacancy (−, spin 1/2), 1.84 eV for interstitial Se (2−), 2.78 eV for Cd on Se (3−, spin 1/2), 2.17 eV for Se on Cs (2−, spin 1/2), 2.18 eV for Cd on Se (2−), 1.35 eV for Cd on Sn (−, spin 1/2), 1.39 eV for Cs on Cd (−), 1.66 eV for Se on Cs (−), 1.66 eV for Sn on Se (−, spin 1/2), 1.74 eV for Cs on Se (−), 2.11 eV for interstitial Se (−, spin 1/2) and 2.38 eV for Cd on Se (−, spin 1/2). Where a defect costs more at a greater charge, by these energies it never takes that charge with the Fermi level in the gap. Cd on Sn (2−) has 4 Se at 2.59 to 2.73 Å, where Sn had 4 Se at 2.49 to 2.57 Å.", "Se on Cs (2+), Se on Cd (4+), Se on Cd (3+), Cd on Se (4+), Cd on Se (3+), Sn on Cs (3+) and Sn on Cs (2+) are left out, since each doesn't hold that charge here, and takes electrons from the valence band or from distant atoms. Cs on Se (3−) and Cs on Se (2−) are left out, since each doesn't hold that charge here, and gives electrons to the conduction band or to distant atoms. Whether a defect holds a charge was tested only in PBEsol or r²SCAN, so a state that is left out might be held with the Fermi level between r²SCAN's band edge and HSE06's. The n-type limit lies beyond r²SCAN's own band edge, so such a state could pin the Fermi level sooner. A hole or an electron in a wide orbital that is made of a band's own states is taken to move with that band's edge from r²SCAN to HSE06. The formation energies above include that change, which is 0.23 eV for interstitial Cd (+, spin 1/2)."]}, "run_times": {"this_property": ["Our DFT code, r²SCAN single point, 2 runs (56 atoms): 22 s (6 k-points) and 2.6 min (24 k-points) on 16 vCPUs.", "Our DFT code, r²SCAN single point with band energies, 3 runs (56 atoms, 6 k-points): from 2.4 min (bands at 27 k-points) to 6.4 min (bands at 14 k-points) on 16 vCPUs (Intel Xeon), summing to 13 min.", "Our DFT code, HSE06 single point with band energies (56 atoms, 4 k-points, bands at 1 k-point): 24 min on 32 vCPUs (Intel Xeon).", "Our DFT code, r²SCAN single point with band energies (56 atoms, 18 k-points, bands at 4 k-points): 55 s on 16 vCPUs (AMD EPYC).", "Our DFT code, r²SCAN DFPT Γ-point phonons, permittivity and Born charges with their ground state (56 atoms, 12 k-points, 24-point k-mesh for the density and further k-points of its own for the field's response): 31 min on 16 vCPUs (AMD EPYC).", "pydefect, finite-size charge corrections, 182 runs: 2 to 4 s each on 4 vCPUs, summing to 7.7 min.", "Its runs, timed or not, include those on the perfect crystal, and any on an element, but not those behind its hull of competing phases."]}}